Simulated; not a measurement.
{"formula": "CeNi3", "space_group": "P6_3/mmc", "property": "electric field gradients and quadrupole couplings", "method": {"name": "r²SCAN", "program": "our DFT code", "known_error": "In our tests on 74 crystals, none a known magnet or with a U, 83 quadrupole couplings lay typically 10% from the measured ones, but small ones can be far off, and in four salts with nearly degenerate d orbitals Fe's Mössbauer splittings were mostly 1.6 to 3 times too large."}, "notes": ["The gradients are for atoms at rest. Vzz is the tensor's principal value of largest size. A coupling is the size of eQVzz/h, for the isotope's tabulated quadrupole moment Q (Stone, IAEA, INDC(NDS)-0833, 2021). A site's number counts its element's sites in the structure's order.", "Spin–orbit coupling is left out, which can move the gradients at and beside Ce. In our tests it moved some heavy elements' by next to nothing, and Bi's in Bi₂Se₃ by over half.", "The gradient at Ni1, Ni2, Ni3 and Ni4 is less sure than the known error says. In our repeats of gradients over 0.3 × 10²¹ V/m² that passed our other checks, our DFT code's and VASP's sizes differed by over a quarter at 17 of 48 sites of Ni and 12 of 44 of Ir, against 4% of all others.", "The gradients are those of the magnetic state, whose order, uneven filling of the orbitals or slight distortion can give a site a gradient or an asymmetry that the structure's symmetry forbids. Where it makes a site's atoms differ, the largest is given. An NQR line leaves out the hyperfine field of that order, which would split it.", "The remaining notes are on the crystal's structure and ground state.", "r²SCAN leaves the 4f electron of trivalent Ce at the Fermi level, which can make an insulator a metal. A partly filled 4f shell has several states in r²SCAN, and a calculation can end in one that is up to 0.1 eV per atom above the lowest."], "caution": "Some of these results are doubtful; see the notes after them.", "structure": {"cell": {"a": 4.888, "c": 16.415}, "sites": [["Ce", "2c", "1/3", "2/3", 0.25], ["Ce", "4f", "1/3", "2/3", 0.0419], ["Ni", "2a", 0, 0, 0], ["Ni", "2b", 0, 0, 0.25], ["Ni", "2d", "1/3", "2/3", 0.75], ["Ni", "12k", 0.166, 0.332, 0.6272]], "relaxed_in": "r²SCAN", "starting_structure": "a measured one from the Crystallography Open Database"}, "values": {"sites": {"Ce1": {"Vzz_1e21_V_per_m2": null}, "Ce2": {"Vzz_1e21_V_per_m2": null}, "Ni1": {"Vzz_1e21_V_per_m2": -6.08, "asymmetry": 0.0, "Vzz_axis": "along c", "isotope": "61Ni", "quadrupole_coupling_size_MHz": 23.8, "highest_NQR_line_MHz": 11.9}, "Ni2": {"Vzz_1e21_V_per_m2": -3.45, "asymmetry": 0.0, "Vzz_axis": "along c", "isotope": "61Ni", "quadrupole_coupling_size_MHz": 13.5, "highest_NQR_line_MHz": 6.75}, "Ni3": {"Vzz_1e21_V_per_m2": -2.54, "asymmetry": 0.0, "Vzz_axis": "along c", "isotope": "61Ni", "quadrupole_coupling_size_MHz": 9.96, "highest_NQR_line_MHz": 4.98}, "Ni4": {"Vzz_1e21_V_per_m2": 5.09, "asymmetry": 0.99, "isotope": "61Ni", "quadrupole_coupling_size_MHz": 20.0, "highest_NQR_line_MHz": 11.5}}}, "ground_state": {"method": "r²SCAN", "program": "our DFT code", "energy_above_hull_meV_per_atom": 0, "magnetic_order": "ferromagnetic", "kind_of_order_is_decided_in_this_method": false}, "notes_on_the_results": {"notes": ["In 10²¹ V/m², Vzz comes out as +14.7 (asymmetry 0.00) at Ce1 and −3.14 (asymmetry 0.00) at Ce2. That isn't given as a value, since the f shell may be partly filled, and this calculation can't be relied on for which of its orbitals are filled.", "By Löwdin's projections, Ni1's d orbitals hold 8.82 electrons, and dxy + dx²−y² − (dxz + dyz)/2 − dz² is +0.04, with z along the axis of Vzz; Ni2's d orbitals hold 8.85 electrons, and dxy + dx²−y² − (dxz + dyz)/2 − dz² is +0.07, with z along the axis of Vzz; Ni4's d orbitals hold 8.82 electrons, and dxy + dx²−y² − (dxz + dyz)/2 − dz² is −0.01, with z along the axis of Vzz. These counts move charge from anions to cations, so they compare only between sites with like neighbours, and to about 0.03 electron. A positive imbalance makes Vzz more positive, but uneven p orbitals, which aren't counted, often outweigh it.", "Where the asymmetry is near 1, Vzz's sign and axis say little.", "The remaining notes are on the crystal's structure and ground state.", "The magnetic order is undecided, since the lowest states are too close to rank with confidence. DFT often gives a metal weak moments that the real one lacks, so this one's may not be real."]}, "run_times": {"this_property": ["Our DFT code, r²SCAN single point with electric field gradients, 2 runs (24 atoms, spin-polarised): 2.0 min (300 k-points) and 3.8 min (676 k-points) on 16 vCPUs (AMD EPYC).", "Our DFT code, r²SCAN single point (24 atoms, 300 k-points, spin-polarised): 1.8 min on 16 vCPUs (AMD EPYC).", "Together these used 2.0 vCPU-hours."]}}